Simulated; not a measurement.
{"series": "dissociative adsorption, as the site changes (reaction: SiHCl₃(g) → SiHCl₂* + Cl*; crystal: 4H-SiC; face: (000-1) with bilayer steps; cover of the other sites: H)", "what_changes": "the site", "about": "These values are gathered from the members' own records, and the series may have further members that aren't given here. A pair of members is compared in the methods that have both. The methods disagree on it if two put it in opposite orders, each by more than any stated margin, and it's otherwise too close to tell if one is within that margin. Signs are counted likewise. A percentage is null where the mean size is within the margin. Agreement between methods doesn't show that they're right.", "quantities": [{"quantity": "the barrier from the lowest earlier minimum on the surface to the saddle, in eV"}, {"quantity": "the largest rise on the whole way from the reactants to the products, any desorption included, in eV"}, {"quantity": "the saddle's energy from the gas, in eV"}, {"quantity": "the adsorption energy, in eV", "methods_and_checks": ["Plane-wave PAW DFT on slabs in the DFT code, with no zero-point terms. A learned potential proposed the structures, r²SCAN+rVV10 converged them, and any other method is a single point on those. This sort of step missed our check against measurements. Against 3 measured activation energies of hydrides' and HCl's sticking on Si(001) and Ge(001), with zero-point terms added and the lowest of our mechanisms for each, r²SCAN+rVV10 was off by 0.33 eV on average (98% of their mean size), and too low in each. On the same structures the error was 0.26 eV (77%) in HSE06-D3(BJ), 0.21 eV (62%) in rev-vdW-DF2, 0.19 eV (57%) in RPBE. An apparent activation energy of sticking is only a rough measure of the saddle's energy from the gas. RPBE has no dispersion term, so can put a state that dispersion binds, as it does a large adsorbed molecule, far too high. The methods' agreement is therefore also counted without it."], "members": [{"member": "at an atom of a step's edge and a top atom bonded to it (bare Si and bare C)", "r²SCAN+rVV10": -0.48, "HSE06-D3(BJ)": -0.65, "rev-vdW-DF2": -0.45, "RPBE": 0.23, "ωB97M-V": -0.6}, {"member": "at an atom of a step's edge and the lower terrace's nearest (bare Si and bare C)", "note": "Its own record lists a doubt. Its reaction energy is for the product in which SiHCl₂ goes to the C atom and Cl to the Si atom, and its other values are for a path on which SiHCl₂ goes to the Si atom and Cl to the C atom.", "r²SCAN+rVV10": -0.48, "HSE06-D3(BJ)": -0.71, "rev-vdW-DF2": -0.46, "RPBE": 0.21}, {"member": "at two neighbouring atoms of a step's edge (bare Si and bare Si)", "note": "Its own record lists a doubt. The program warned of one of its states in RPBE.", "r²SCAN+rVV10": -0.39, "HSE06-D3(BJ)": -0.56, "rev-vdW-DF2": -0.4, "RPBE": 0.16}], "agreement": {"margin": 0.03, "all methods but RPBE": {"on_each_member's_sign": {"agree": 3, "disagree": 0}, "on_each_pair's_order": {"agree": 2, "disagree": 0, "too_close_to_tell": 1}}, "all methods": {"on_each_member's_sign": {"agree": 0, "disagree": 3}, "on_each_pair's_order": {"agree": 0, "disagree": 2, "too_close_to_tell": 1}}, "HSE06-D3(BJ) against r²SCAN+rVV10": {"on_each_member's_sign": {"agree": 3, "disagree": 0}, "on_each_pair's_order": {"agree": 2, "disagree": 0, "too_close_to_tell": 1}, "mean_difference": -0.19, "mean_absolute_difference_as_percent_of_the_mean_size": 42.2, "mean_absolute_difference_in_changes_between_members_as_percent_of_their_mean_size": 66.7}, "rev-vdW-DF2 against r²SCAN+rVV10": {"on_each_member's_sign": {"agree": 3, "disagree": 0}, "on_each_pair's_order": {"agree": 2, "disagree": 0, "too_close_to_tell": 1}, "mean_difference": 0.0133, "mean_absolute_difference_as_percent_of_the_mean_size": 4.4, "mean_absolute_difference_in_changes_between_members_as_percent_of_their_mean_size": 44.4}, "RPBE against r²SCAN+rVV10": {"on_each_member's_sign": {"agree": 0, "disagree": 3}, "on_each_pair's_order": {"agree": 0, "disagree": 2, "too_close_to_tell": 1}, "mean_difference": 0.65, "mean_absolute_difference_as_percent_of_the_mean_size": 144.4, "mean_absolute_difference_in_changes_between_members_as_percent_of_their_mean_size": 177.8}}}, {"quantity": "the reaction energy, in eV", "methods_and_checks": ["Plane-wave PAW DFT on slabs in the DFT code, with no zero-point terms. A learned potential proposed the structures, r²SCAN+rVV10 converged them, and any other method is a single point on those. This sort of step missed our check against measurements. Against 3 measured activation energies of hydrides' and HCl's sticking on Si(001) and Ge(001), with zero-point terms added and the lowest of our mechanisms for each, r²SCAN+rVV10 was off by 0.33 eV on average (98% of their mean size), and too low in each. On the same structures the error was 0.26 eV (77%) in HSE06-D3(BJ), 0.21 eV (62%) in rev-vdW-DF2, 0.19 eV (57%) in RPBE. An apparent activation energy of sticking is only a rough measure of the saddle's energy from the gas. RPBE has no dispersion term, so can put a state that dispersion binds, as it does a large adsorbed molecule, far too high. The methods' agreement is therefore also counted without it."], "members": [{"member": "at an atom of a step's edge and a top atom bonded to it (bare Si and bare C)", "r²SCAN+rVV10": -3.38, "HSE06-D3(BJ)": -3.7, "rev-vdW-DF2": -3.21, "RPBE": -2.07, "ωB97M-V": -3.62}, {"member": "at an atom of a step's edge and the lower terrace's nearest (bare Si and bare C)", "note": "Its own record lists a doubt. Its reaction energy is for the product in which SiHCl₂ goes to the C atom and Cl to the Si atom, and its other values are for a path on which SiHCl₂ goes to the Si atom and Cl to the C atom.", "r²SCAN+rVV10": -1.97, "HSE06-D3(BJ)": -2.6, "rev-vdW-DF2": -1.98, "RPBE": -0.43}, {"member": "at two neighbouring atoms of a step's edge (bare Si and bare Si)", "note": "Its own record lists a doubt. The program warned of one of its states in RPBE.", "r²SCAN+rVV10": -3.12, "HSE06-D3(BJ)": -3.59, "rev-vdW-DF2": -3.13, "RPBE": -1.95}], "agreement": {"margin": 0.03, "all methods but RPBE": {"on_each_member's_sign": {"agree": 3, "disagree": 0}, "on_each_pair's_order": {"agree": 3, "disagree": 0}}, "all methods": {"on_each_member's_sign": {"agree": 3, "disagree": 0}, "on_each_pair's_order": {"agree": 3, "disagree": 0}}, "HSE06-D3(BJ) against r²SCAN+rVV10": {"on_each_member's_sign": {"agree": 3, "disagree": 0}, "on_each_pair's_order": {"agree": 3, "disagree": 0}, "mean_difference": -0.473, "mean_absolute_difference_as_percent_of_the_mean_size": 16.8, "mean_absolute_difference_in_changes_between_members_as_percent_of_their_mean_size": 22.0}, "rev-vdW-DF2 against r²SCAN+rVV10": {"on_each_member's_sign": {"agree": 3, "disagree": 0}, "on_each_pair's_order": {"agree": 3, "disagree": 0}, "mean_difference": 0.05, "mean_absolute_difference_as_percent_of_the_mean_size": 2.2, "mean_absolute_difference_in_changes_between_members_as_percent_of_their_mean_size": 12.8}, "RPBE against r²SCAN+rVV10": {"on_each_member's_sign": {"agree": 3, "disagree": 0}, "on_each_pair's_order": {"agree": 3, "disagree": 0}, "mean_difference": 1.34, "mean_absolute_difference_as_percent_of_the_mean_size": 47.5, "mean_absolute_difference_in_changes_between_members_as_percent_of_their_mean_size": 26.2}}}]}